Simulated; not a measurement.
{"formula": "CdC5ONH5Cl2", "space_group": "C2/c", "property": "Seebeck coefficient against doping and temperature", "of": {"carriers": "holes"}, "method": {"name": "Boltzmann equation at a constant relaxation time, on HSE06's bands with spin–orbit coupling, as our own script fitted them to its levels and r²SCAN's", "program": "The DFT code and BoltzTraP2 26.3.1", "known_error": "In our only tests with gaps over 1 eV in r²SCAN, on three oxides and TiCoSb, whose gaps reach 2.2 eV, it fell short of all 14 measured coefficients, typically by a third."}, "notes": ["BoltzTraP2 interpolated the bands from 111 k-points that symmetry leaves distinct, and misses further points near the edges by about 1 meV.", "Each mass is that of one parabolic band with as many holes and the same conductivity or Seebeck coefficient.", "While one sign of carrier conducts, the coefficient depends on how the relaxation time changes with energy, and not on its length. The second set of values has scattering in proportion to the density of states, which in doped crystals missed measurements by more, nearly always falling short, and sometimes had the wrong sign.", "The highest power factor is sought among the dopings of 10¹⁷ to 10²¹ per cm³ that give the coefficient the carriers' own sign, and leave the Fermi level within 0.5 eV of the gap.", "Doping only moves the Fermi level in the static crystal's bands, which is crude at 10²¹ per cm³. Phonon drag and polarons are left out, and whether the crystal can be so doped or so heated isn't calculated.", "The remaining notes are on the crystal's structure and ground state.", "The gap in r²SCAN+rVV10 is typically 20 to 30% too narrow, by our tests."], "caution": "Some of these results are doubtful; see the notes after them.", "structure": {"cell": {"a": 9.147, "b": 15.418, "c": 6.68, "beta": 127.26}, "sites": [["N", "4e", 0, 0.3679, 0.25], ["H", "4e", 0, 0.4339, 0.25], ["H", "8f", 0.0885, 0.2031, 0.6323], ["H", "8f", 0.0882, 0.3651, 0.6174], ["Cd", "4a", 0, 0, 0], ["C", "4e", 0, 0.1887, 0.25], ["C", "8f", 0.0478, 0.2367, 0.4633], ["C", "8f", 0.0486, 0.3252, 0.4585], ["O", "4e", 0, 0.105, 0.25], ["Cl", "8f", 0.2453, 0.0612, 0.9562]], "relaxed_in": "r²SCAN+rVV10", "starting_structure": "a measured one from the Crystallography Open Database"}, "values": {"net_doping_per_cm3": [1e+18, 1e+19, 1e+20, 1e+21], "seebeck_coefficient_microvolt_per_K": {"300 K": [693, 495, 299, 113], "600 K": [743, 545, 346, 142], "900 K": [756, 558, 359, 150]}, "seebeck_coefficient_with_scattering_by_density_of_states_microvolt_per_K": {"300 K": [653, 456, 268, 136], "600 K": [753, 554, 358, 162], "900 K": [768, 570, 371, 164]}, "seebeck_coefficient_by_axis_microvolt_per_K": {"best conducting": {"300 K": [704, 506, 309, 118], "600 K": [749, 550, 351, 145], "900 K": [759, 560, 361, 151]}, "second": {"300 K": [615, 417, 218, 16], "600 K": [671, 473, 274, 78], "900 K": [714, 516, 318, 130]}, "third": {"300 K": [622, 423, 226, 32], "600 K": [680, 481, 283, 87], "900 K": [716, 519, 321, 128]}}, "conductivity_over_relaxation_time_1e18_per_ohm_m_s": {"300 K": [0.0073, 0.073, 0.71, 6.3], "600 K": [0.0063, 0.063, 0.62, 5.8], "900 K": [0.0056, 0.056, 0.55, 5.1]}, "conductivity_over_relaxation_time_by_axis_1e18_per_ohm_m_s": {"best conducting": {"300 K": [0.019, 0.19, 1.9, 18], "600 K": [0.017, 0.17, 1.7, 17], "900 K": [0.016, 0.16, 1.6, 15]}, "second": {"300 K": [0.0017, 0.016, 0.15, 0.62], "600 K": [0.00075, 0.0075, 0.071, 0.43], "900 K": [0.00051, 0.0051, 0.049, 0.36]}, "third": {"300 K": [0.0012, 0.012, 0.11, 0.49], "600 K": [0.00058, 0.0057, 0.055, 0.36], "900 K": [0.0004, 0.004, 0.039, 0.29]}}, "fermi_level_below_the_valence_band_top_eV": {"300 K": [-0.14, -0.09, -0.02, 0.06], "600 K": [-0.34, -0.22, -0.1, 0.04], "900 K": [-0.55, -0.37, -0.19, 0.02]}, "conductivity_mass_in_electron_masses": {"300 K": [3.9, 3.9, 3.9, 4.5], "600 K": [4.5, 4.5, 4.5, 4.8], "900 K": [5.1, 5.1, 5.1, 5.5]}, "seebeck_mass_in_electron_masses": {"300 K": [4.7, 4.7, 4.7, 4.2], "600 K": [3.5, 3.5, 3.4, 2.8], "900 K": [2.6, 2.5, 2.5, 2.0]}, "highest_power_factor_over_relaxation_time_1e10_W_per_m_K2_s": {"300 K": 9.5, "600 K": 13, "900 K": 13}, "doping_at_that_power_factor_per_cm3": {"300 K": 5e+20, "600 K": 6e+20, "900 K": 6e+20}, "seebeck_coefficient_at_that_power_factor_microvolt_per_K": {"300 K": 171, "600 K": 188, "900 K": 194}, "gap_of_these_bands_eV": 4.57}, "ground_state": {"method": "r²SCAN+rVV10", "program": "dft", "energy_above_hull_meV_per_atom": 171, "magnetic_order": "none"}, "notes_on_the_results": {"notes": ["The bands are r²SCAN's, corrected by a fit to HSE06's own levels at 36 k-points. Near the edges the fit misses a point that is left out of it by about 3 meV, on average.", "The bands have a gap of 4.57 eV, against a gap of 3.77 eV in r²SCAN with spin–orbit coupling.", "Within 0.3 eV of their top, the valence bands have maxima at the zone-boundary point k = (0, 1, 0) (one valley). Here k is in the reciprocal axes of the conventional cell. Valleys with a barrier of under 15 meV between them count as one.", "The values without an axis are for grains of all orientations side by side. In so low a symmetry the axes are the conductivity's principal ones, which are found anew at each doping and temperature. It can conduct under 5% as well along the second and along the third as it does at best, so the coefficient there is of little use."]}, "run_times": {"this_property": ["r²SCAN single point (30 atoms, 36 k-points): 16 s on 4 vCPUs (AMD EPYC).", "r²SCAN single point (30 atoms, 120 k-points): 14 s on 16 vCPUs (AMD EPYC).", "r²SCAN single point with band energies, 2 runs (30 atoms, 36 k-points): 11 s (bands at 31 k-points) and 15 s (bands at 64 k-points) on 16 vCPUs (AMD EPYC).", "r²SCAN+SOC single point with band energies, 4 runs (30 atoms, 36 k-points): from 14 s (bands at 6 k-points) to 55 s (bands at 94 k-points) on 16 vCPUs (AMD EPYC), summing to 2.0 min.", "Gaussian-process model of a hybrid's correction to the bands, 3 runs: 1 to 2 s each on 4 vCPUs (Intel Xeon), summing to 4 s.", "HSE06+SOC single point with band energies, 2 runs (30 atoms, 12 k-points, light settings): 86 s (bands at 12 k-points) and 1.9 min (bands at 18 k-points) on 32 vCPUs (AMD EPYC).", "BoltzTraP2, band interpolation and Boltzmann transport (30 atoms, 12 bands, 111 irreducible k-points): 4 s on 4 vCPUs (Intel Xeon).", "BoltzTraP2, band interpolation and search for valleys (30 atoms, 12 bands, 111 irreducible k-points): 2 s on 4 vCPUs (Intel Xeon).", "Together these used 2.5 vCPU-hours."]}}